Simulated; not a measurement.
{"formula": "Ag2Cu(NO3)4", "space_group": "P-1", "property": "surface energy and band edges", "of": {"face": "(0 0 1)", "terminations": ["O (out of NO), with O (out of NO) at 0.47 Å, half a plane of O at 0.83 Å, N (out of NO) at 1.02 Å, N at 1.10 Å, 2 O at 2.18 Å, Ag at 2.36 Å, Cu at 2.61 Å, Ag at 2.86 Å, 2 O at 3.04 Å, N at 4.12 Å, NO at 4.21 Å, 4 O at 4.42 Å, NO at 4.78 Å, O at 4.96 Å, NO at 5.24 Å and O at 5.94 Å beneath it as cut", "O (out of NO), with half a plane of O at 0.23 Å, N (out of NO) at 0.58 Å, O at 0.74 Å, N (out of NO) at 1.05 Å and O at 1.72 Å beneath it as cut"]}, "method": {"name": "r²SCAN on a slab, with HSE06 for the band edges that are marked so", "program": "dft", "known_error": "Magnets with a gap are untested, and on ten faces of other crystals ionisation energies were on average 0.8 eV too low in r²SCAN and 0.4 eV off in HSE06, and up to 1.7 and 1.1 too low."}, "notes": ["The slab was started in the crystal's magnetic order, and no other was tried at the face.", "The band edges are the crystal's own, and leave out the face's states in the gap, which either side may hold.", "The moments are sizes, for each element's outermost atoms, however deep those lie. Each is within a sphere whose radius is about 0.4 of its atom's shortest bond, so a change in that bond at the face changes the value by that alone.", "The cut isn't flat, but goes round some atoms.", "The cut breaks 9.9 Ag–O (2.40 to 2.58 Å) bonds per nm², besides 3.3 Ag–O (2.77 to 2.79 Å) contacts, for the two new faces together.", "The slab's two sides differ, so its energy and stress are their means, and any pair of numbers is in the order of the terminations.", "The slab's atoms weren't shaken in DFT, so any distortion that orders the orbitals at the face may have been missed. In our tests with a U on six faces whose ions have a choice of orbitals, shaking lowered two surface energies, by 12 and 23%.", "The slab is bare and stoichiometric. A learned potential (PET-OMat) chose its cut and starting positions, from which r²SCAN relaxed it, with its middle held. A reconstruction may have been missed.", "The remaining notes are on the crystal's structure and ground state.", "r²SCAN can choose the wrong magnetic order, or give one to a crystal that really has none."], "caution": "The crystal's structure or ground state is in some doubt; see the notes after the results.", "structure": {"cell": {"a": 7.549, "b": 8.035, "c": 8.623, "alpha": 66.06, "beta": 87.53, "gamma": 86.49}, "sites": [["Ag", "2i", 0.0552, 0.7965, 0.5321], ["Ag", "2i", 0.4263, 0.291, -0.0137], ["Cu", "1a", 0, 0, 0], ["Cu", "1h", 0.5, 0.5, 0.5], ["N", "2i", 0.0915, 0.3436, 0.778], ["N", "2i", 0.2253, 0.8489, 0.8369], ["N", "2i", 0.2946, 0.4026, 0.2978], ["N", "2i", 0.3975, 0.8664, 0.3085], ["O", "2i", 0.0344, 0.6789, 0.2959], ["O", "2i", 0.0967, 0.9168, 0.7406], ["O", "2i", 0.1393, 0.215, 0.9223], ["O", "2i", 0.1787, 0.4814, 0.7257], ["O", "2i", 0.2183, 0.8588, 0.9814], ["O", "2i", 0.2297, 0.4057, 0.1686], ["O", "2i", 0.2382, 0.311, 0.4436], ["O", "2i", 0.2933, 1.0008, 0.2657], ["O", "2i", 0.3582, 0.728, 0.448], ["O", "2i", 0.3559, 0.7733, 0.7987], ["O", "2i", 0.4294, 0.5005, 0.2831], ["O", "2i", 0.466, 0.1431, 0.7715]], "relaxed_in": "r²SCAN", "starting_structure": "a calculated one from the Materials Project", "slab": {"atoms": 114, "thickness_A": 23.6, "surface_cell": {"a": 7.55, "b": 8.04, "gamma": 86.5}}}, "values": {"mean_surface_energy_J_per_m2": 0.22, "ionisation_energy_eV": [7.52, 7.56], "electron_affinity_eV": [6.21, 6.25], "ionisation_energy_hse06_eV": [8.66, 8.72], "electron_affinity_hse06_eV": [5.31, 5.37], "filled_surface_states_above_valence_top_eV": 0.19, "mean_tensile_surface_stress_averaged_over_directions_N_per_m": 0.2, "outer_atoms_move_out_from_slab_middle_A": [{"O": -0.18}, {"O": 0.04}], "moment_within_spheres_of_topmost_atoms_μB": [{"Cu": 0.64}, {"Cu": 0.64}], "their_moment_within_spheres_in_the_crystal_μB": [{"Cu": 0.65}, {"Cu": 0.65}]}, "ground_state": {"method": "r²SCAN", "program": "dft", "energy_above_hull_meV_per_atom": 0, "magnetic_order": "ferromagnetic", "kind_of_order_is_decided_in_this_method": false}, "notes_on_the_results": {"notes": ["The remaining notes are on the crystal's structure and ground state.", "The magnetic order is undecided, since the lowest states are too close to rank with confidence.", "The gap depends on the order: in r²SCAN and on the same k-points, another state, with opposed spins and no net moment, has a gap that is 0.10 eV wider.", "Without a U, the gap in r²SCAN of a compound with moments on an open d shell can be several times too narrow."]}, "run_times": {"this_property": ["The learned potential PET-OMat, first guess at the structure, which DFT may not use (38 atoms): 20 s on 4 vCPUs (Intel Xeon).", "The learned potential PET-OMat, screening and relaxations of candidate slabs, 4 runs: from 4.3 min (at most 96 atoms, 1 face) to 18 min (at most 200 atoms, 9 faces) on 16 vCPUs (AMD EPYC), summing to 34 min.", "r²SCAN relaxation in a fixed cell, 6 runs (spin-polarised, cell with vacuum): from 70 s (76 atoms, 6 k-points, 8 steps) to 3.1 min (114 atoms, 6 k-points, 8 steps) on 16 vCPUs, summing to 14 min.", "r²SCAN single point, 14 runs (spin-polarised): from 17 s (38 atoms, 36 k-points) to 2.2 min (114 atoms, 9 k-points, cell with vacuum) on 16 vCPUs (AMD EPYC), summing to 15 min.", "r²SCAN single point with band energies, 4 runs (spin-polarised): from 14 s (38 atoms, 3×3×3 k-mesh, bands at 1 k-point) to 5.3 min (114 atoms, 9 k-points, bands at 20 k-points, cell with vacuum) on 16 vCPUs (AMD EPYC), summing to 13 min.", "HSE06 single point with band energies (38 atoms, 3×3×3 k-mesh, bands at 3 k-points, spin-polarised): 97 s on 32 vCPUs (AMD EPYC).", "HSE06 single point, 3 runs (76 atoms, 4 k-points, spin-polarised, cell with vacuum): 2.4 to 3.5 min each on 16 vCPUs (AMD EPYC), summing to 8.5 min.", "Together these used 23 vCPU-hours.", "These runs were for 3 cuts of its faces together."]}}